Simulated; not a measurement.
{"formula": "BaAg2BiSb", "space_group": "P4/nmm", "property": "electric field gradients and quadrupole couplings", "method": {"name": "r²SCAN+rVV10", "program": "dft", "known_error": "In our tests on 74 crystals, 83 quadrupole couplings of various elements lay typically 10% from the measured ones, and within 25% four times in five, though small ones can be far off."}, "notes": ["The gradients are for atoms at rest. Vzz is the tensor's principal value of largest size. A coupling is the size of eQVzz/h, for the isotope's tabulated quadrupole moment Q (Stone, IAEA, INDC(NDS)-0833, 2021, and for Bi arXiv:2503.19488). A site's number counts its element's sites in the structure's order. The gradients are calculated with harder PAW data than usual, which can change the gradients at elements other than Bi by about a tenth.", "Spin–orbit coupling is left out, which can move the gradients at and beside Bi and Sb. In our tests it moved some heavy elements' by next to nothing, and Bi's in Bi₂Se₃ by over half."], "caution": "Some of these results are doubtful; see the notes after them.", "values": {"sites": {"Ba": {"Vzz_1e21_V_per_m2": 3.33, "asymmetry": 0.0, "isotope": "137Ba", "quadrupole_coupling_size_MHz": 19.0, "highest_NQR_line_MHz": 9.51}, "Ag1": {"Vzz_1e21_V_per_m2": -0.92, "asymmetry": 0.0}, "Ag2": {"Vzz_1e21_V_per_m2": -7.86, "asymmetry": 0.0}, "Bi": {"Vzz_1e21_V_per_m2": -61.1, "asymmetry": 0.0, "Vzz_axis": "along c", "isotope": "209Bi", "quadrupole_coupling_size_MHz": 624, "highest_NQR_line_MHz": 104}, "Sb": {"Vzz_1e21_V_per_m2": 4.4, "asymmetry": 0.0, "isotope": "121Sb", "quadrupole_coupling_size_MHz": 57.8, "highest_NQR_line_MHz": 17.3}}}, "structure": {"origin_choice": 2, "cell": {"a": 4.828, "c": 11.909}, "sites": [["Ba", "2c", 0.25, 0.25, 0.233], ["Ag", "2a", 0.75, 0.25, 0], ["Ag", "2c", 0.25, 0.25, 0.6449], ["Bi", "2b", 0.75, 0.25, 0.5], ["Sb", "2c", 0.25, 0.25, 0.8715]], "relaxed_in": "r²SCAN+rVV10", "starting_structure": "a calculated one from the Open Quantum Materials Database"}, "ground_state": {"method": "r²SCAN+rVV10", "program": "dft", "energy_above_hull_meV_per_atom": 0, "magnetic_order": "none"}, "notes_on_the_results": {"notes": ["By Löwdin's projections, Bi's p orbital along the axis of Vzz holds 1.38 electrons, and the two across it 1.06 each on average. These counts move charge from anions to cations, so they compare only between sites with like neighbours, and to about 0.03 electron. In our tests such counts followed large changes of a gradient, but not always those of about 10%.", "At Ba, Ag1, Ag2 and Sb, a coarser mesh of k-points may change the gradient by up to a quarter, or by 0.04 × 10²¹ V/m² where it is small.", "The remaining notes are on the crystal's structure and ground state.", "The crystal's relaxation began in space group P2_1/m with 10 atoms in the primitive cell, and ended within 0.03 Å of the higher symmetry of space group P4/nmm."]}, "run_times": {"this_property": ["r²SCAN+rVV10 single point with electric field gradients, 2 runs (10 atoms, 800 eV cutoff): 78 s (672 k-points) and 2.9 min (1,440 k-points) on 16 vCPUs (AMD EPYC).", "r²SCAN+rVV10 single point (10 atoms, 300 k-points): 19 s on 16 vCPUs (AMD EPYC).", "Together these used 73 vCPU-minutes."]}}